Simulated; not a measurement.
{"formula": "Y3As2Te", "space_group": "P-3m1", "property": "surface energy and work function", "of": {"face": "(1 0 -1 2)", "termination": "Y, with YAs2Te at 0.17 Å beneath it as cut"}, "method": {"name": "r²SCAN+rVV10 on a slab", "program": "dft", "known_error": "In our r²SCAN tests, work functions were 0.2 eV too low on average and up to 0.7 (37 faces of 16 crystals), and five elements' mean surface energies within 21% of measurement; compounds' are untested."}, "notes": ["The surface stress is rough: in our test on one face of a metal, it went from 0.8 to 1.9 N/m with the mesh and the thickness.", "The cut breaks 7.6 Y–As (2.83 to 2.92 Å) and 3.8 Y–Te (3.14 Å) bonds per nm², for the two new faces together.", "The slab is bare and stoichiometric. A learned potential (PET-OMat) chose its cut and starting positions, from which r²SCAN+rVV10 relaxed it. A reconstruction may have been missed, and no other thickness was tried.", "The values leave out spin–orbit coupling."], "structure": {"cell": {"a": 4.162, "c": 10.361}, "sites": [["Y", "1a", 0, 0, 0], ["Y", "2d", "1/3", "2/3", 0.3051], ["As", "2d", "1/3", "2/3", 0.8398], ["Te", "1b", 0, 0, 0.5]], "relaxed_in": "r²SCAN+rVV10", "starting_structure": "a calculated one from the Open Quantum Materials Database", "slab": {"atoms": 30, "thickness_A": 14.8, "surface_cell": {"a": 4.16, "b": 12.62, "gamma": 90.0}}}, "values": {"surface_energy_J_per_m2": 0.83, "work_function_eV": 3.11, "tensile_surface_stress_averaged_over_directions_N_per_m": 1.3, "outer_atoms_move_out_from_slab_middle_A": {"Y": -0.21}}, "ground_state": {"method": "r²SCAN+rVV10", "program": "dft", "energy_above_hull_meV_per_atom": 1, "magnetic_order": "none"}, "run_times": {"this_property": ["The learned potential PET-OMat, first guess at the structure, which DFT may not use (6 atoms): 10 s on 4 vCPUs (AMD EPYC).", "The learned potential PET-OMat, screening and relaxations of candidate slabs, 3 runs (at most 112 atoms): from 22 s (1 face) to 2.2 min (13 faces) on 16 vCPUs (AMD EPYC), summing to 3.1 min.", "r²SCAN+rVV10 relaxation in a fixed cell, 3 runs (cell with vacuum, 4 steps): from 30 s (30 atoms, 27 k-points) to 45 s (24 atoms, 36 k-points) on 16 vCPUs (AMD EPYC), summing to 1.8 min.", "r²SCAN+rVV10 single point, 6 runs: from 20 s (6 atoms, 1,404 k-points) to 55 s (24 atoms, 78 k-points, cell with vacuum) on 16 vCPUs (AMD EPYC), summing to 3.4 min.", "Together these used 2.2 vCPU-hours.", "These runs were for 3 cuts of its faces together."]}}